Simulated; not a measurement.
{"formula": "Nd2ReC2", "space_group": "Pnma", "property": "electric field gradients and quadrupole couplings", "method": {"name": "r²SCAN", "program": "our DFT code", "known_error": "In our tests on 74 crystals, 83 quadrupole couplings of various elements lay typically 10% from the measured ones, and within 25% four times in five, though small ones can be far off."}, "notes": ["The gradients are for atoms at rest. Vzz is the tensor's principal value of largest size. A coupling is the size of eQVzz/h, for the isotope's tabulated quadrupole moment Q (Stone, IAEA, INDC(NDS)-0833, 2021). A site's number counts its element's sites in the structure's order. The gradients are calculated with harder PAW data than usual, which can change the gradients at elements other than Re by about a tenth.", "Spin–orbit coupling is left out, which can move the gradients at and beside Re. In our tests it moved some heavy elements' by next to nothing, and Bi's in Bi₂Se₃ by over half.", "In our tests on five metals of lanthanides with 4f in the core, each relaxed in both codes, our DFT code's and VASP's gradients at atoms other than the lanthanide and Pt differed by up to a quarter, and small ones and their asymmetries by more.", "Any hyperfine field from the 4f moments of Nd is left out.", "The remaining notes are on the crystal's structure and ground state.", "Nd is calculated as trivalent, with its 4f electrons held in the core, so their moment and levels are left out. Its PAW file is pslibrary's, regenerated with an added f projector that was set by agreement with VASP.", "The ground state's values with spin–orbit coupling are our DFT code's without it, plus the changes that VASP finds in r²SCAN, since our DFT code can't add it with our PAW files that hold 4f electrons in the core."], "caution": "Some of these results are doubtful; see the notes after them.", "structure": {"cell": {"a": 6.696, "b": 5.358, "c": 10.222}, "sites": [["Nd", "4c", 0.0268, 0.25, 0.2129], ["Nd", "4c", 0.1883, 0.25, 0.5508], ["Re", "4c", 0.2304, 0.25, 0.8568], ["C", "4c", 0.3106, 0.25, 0.035], ["C", "4c", 0.466, 0.25, 0.7418]], "relaxed_in": "r²SCAN", "starting_structure": "a calculated one from the Materials Project"}, "values": {"sites": {"Nd1": {"Vzz_1e21_V_per_m2": null}, "Nd2": {"Vzz_1e21_V_per_m2": null}, "Re": {"Vzz_1e21_V_per_m2": -40.9, "asymmetry": 0.95, "Vzz_axis": "at 27° to its shortest bond (to C)", "isotope": "187Re", "quadrupole_coupling_size_MHz": 1918, "highest_NQR_line_MHz": 511}, "C1": {"Vzz_1e21_V_per_m2": -2.74, "asymmetry": 0.4}, "C2": {"Vzz_1e21_V_per_m2": -3.12, "asymmetry": 0.7}}}, "ground_state": {"method": "r²SCAN", "program": "our DFT code", "energy_above_hull_meV_per_atom": 0, "magnetic_order_without_4f_moments": "none"}, "notes_on_the_results": {"notes": ["In 10²¹ V/m², Vzz comes out as +20.6 (asymmetry 0.95) at Nd1 and +8.2 (asymmetry 0.39) at Nd2. That isn't given as a value, since the 4f electrons are frozen as a round shell, which leaves out their own gradient.", "By Löwdin's projections, Re's d orbitals hold 5.71 electrons, and dxy + dx²−y² − (dxz + dyz)/2 − dz² is +0.25, with z along the axis of Vzz. These counts move charge from anions to cations, so they compare only between sites with like neighbours, and to about 0.03 electron. A positive imbalance makes Vzz more positive, but uneven p orbitals, which aren't counted, often outweigh it.", "At C1 and C2, a coarser mesh of k-points may change the gradient by up to a quarter, or by 0.04 × 10²¹ V/m² where it is small.", "Where the asymmetry is near 1, Vzz's sign and axis say little."]}, "run_times": {"this_property": ["Our DFT code, r²SCAN single point with electric field gradients, 2 runs (20 atoms, 800 eV cutoff): 36 s (240 k-points) and 75 s (504 k-points) on 16 vCPUs (AMD EPYC).", "Our DFT code, r²SCAN single point (20 atoms, 240 k-points): 22 s on 16 vCPUs (AMD EPYC).", "Together these used 35 vCPU-minutes."]}}